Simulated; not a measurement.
{"material": "amorphous As₄₇Te₃₁Se₂₂", "family": "selector and phase-change alloys", "design": {"base": "As", "second": "Se", "second_percent": 22, "third": "Te", "third_percent": 31, "fourth": null, "fourth_percent": 0}, "nominal_atomic_percent": {"As": 47.0, "Se": 22.0, "Te": 31.0}, "method": "One cell of this glass, which learned potentials quenched from the melt and DFT then relaxed. One cell's values scatter about the glass's. The melts were cooled under a load, which was chosen to bring six trial glasses near their measured densities. So fast a quench leaves more disorder than a real glass has, and the composition may really crystallise or unmix. VASP then calculated the cells in r²SCAN+rVV10 at one k-point, without spin. A cell counts as relaxed if no force is over 0.15 eV/Å. A learned potential proposes how the ions follow a strain or a field, and directions in which it slides are pinned. That can leave one cell's modulus a fifth too high. The moduli are Voigt's averages, an upper bound. Neighbours are counted within 0.4 Å of the sum of their covalent radii but not across four-membered rings, and their means are over the atoms. The mean bond length averages each kind of bond's median. The formation energy is from the elements' crystals and molecules, whose runs had their own cutoff and k-meshes, with no correction. The electrons' responses are plain r²SCAN's. The spectrum is of independent electrons on a finer mesh, with the empty bands raised by HSE06's shift. Tauc's line is fitted where α is 100,000 to 400,000 per cm. The index is at 1550 nm, from that spectrum alone. The index leaves out the defects' absorption, below the Tauc gap or under 0.25 eV in r²SCAN. A nearly gapless cell's index can be a fifth from the others'.", "check_against_measurements": {"summary": "Against measurements on chalcogenide films and glasses, this method's mean error, and its root-mean-square error in a change, were: density 3% low and 4% (32 cases, and 1 with no value); Young's modulus 14% low and 20% (32 cases); index 7% high and 11% (18 cases); dielectric constant κ 4% high and 24% (8 cases, and 2 with no value); Tauc gap 22% low and 29% (27 cases). Over amorphous materials of all sorts, they were 1% high and 2% for 50 bond lengths, and 1% high and 13% for 53 coordination numbers. Between like materials the Tauc gap did no better than predicting no change. There were too few cases to judge dielectric constant κ. No formation energy or thermal conductivity was compared.", "properties": {"density": {"bar": "met", "least_change_taken_as_resolved": "10%"}, "Young's modulus": {"bar": "missed, with an error in a change of 20%, against a bar of 13% and 44% for predicting no change", "least_change_taken_as_resolved": "22%"}, "refractive index": {"bar": "missed, with an error in a change of 11%, against a bar of 3.5% and 22% for predicting no change", "least_change_taken_as_resolved": "13%"}, "mean bond length": {"bar": "missed, with an error in a change of 2.7% among films, against a bar of 2% and 22% for predicting no change", "least_change_taken_as_resolved": "4%"}, "mean coordination number": {"bar": "missed, with an error in a change of 13% (15% among films), against a bar of 10% and 69% for predicting no change", "least_change_taken_as_resolved": "17%"}}, "failed": {"Tauc gap, between like materials": "an error in a change of 29%, against a bar of 9% and 24% for predicting no change"}}, "atoms_in_the_cell": {"As": 48, "Se": 22, "Te": 31}, "density_g_per_cm3": 5.013, "youngs_modulus_gpa": 19.837, "mean_coordination": 2.475, "mean_bond_length_angstrom": 2.556, "formation_energy_ev_per_atom": 0.062, "bulk_modulus_gpa": 15.397, "shear_modulus_gpa": 7.717, "failures": [], "structure_from_the_learned_potential": {"cubic_cell_side_angstrom": 14.577, "positions_angstrom": {"As": [[3.737, 4.155, 2.827], [5.025, 3.179, 13.558], [3.056, 2.809, 12.142], [14.462, 1.373, 11.607], [14.358, 0.943, 7.491], [2.897, 10.194, 13.996], [4.258, 1.325, 0.43], [4.749, 12.45, 1.972], [9.512, 5.69, 14.464], [10.175, 11.362, 8.943], [9.153, 11.754, 3.502], [0.766, 10.251, 6.456], [2.554, 3.179, 4.779], [12.03, 3.474, 12.578], [13.827, 9.518, 14.5], [10.023, 7.745, 6.152], [14.365, 8.017, 9.348], [2.425, 2.552, 1.473], [10.855, 6.135, 3.241], [3.285, 7.428, 4.102], [0.618, 12.122, 12.597], [11.505, 1.057, 5.832], [12.832, 10.156, 6.649], [5.07, 10.402, 0.612], [6.114, 6.062, 8.424], [11.207, 12.863, 2.615], [11.74, 6.704, 11.476], [3.269, 4.73, 6.569], [8.259, 12.539, 1.288], [3.365, 14.192, 8.505], [11.851, 6.408, 13.971], [13.796, 1.902, 5.256], [6.475, 0.872, 3.139], [7.382, 9.622, 10.529], [0.276, 7.246, 14.349], [1.445, 11.064, 8.736], [5.158, 0.479, 6.993], [0.436, 0.818, 13.987], [7.903, 10.081, 12.936], [2.742, 14.373, 13.719], [6.07, 11.727, 13.351], [12.166, 4.231, 4.126], [12.677, 1.642, 1.636], [13.147, 6.269, 6.101], [11.973, 7.935, 4.554], [6.08, 1.893, 10.115], [8.187, 13.373, 11.161], [12.836, 12.295, 5.309]], "Se": [[0.56, 7.147, 7.211], [11.482, 6.664, 7.78], [8.293, 5.439, 8.679], [4.632, 14.543, 10.558], [13.826, 13.309, 14.173], [5.611, 4.4, 6.674], [10.751, 4.596, 10.87], [12.819, 11.159, 3.124], [12.328, 14.368, 7.844], [6.792, 2.016, 12.406], [10.453, 12.555, 11.017], [13.673, 10.306, 12.191], [12.071, 1.214, 11.831], [3.623, 11.81, 8.032], [9.627, 9.163, 9.719], [11.532, 8.731, 14.468], [0.609, 12.594, 5.702], [9.068, 5.952, 4.864], [12.584, 10.971, 8.878], [10.495, 12.458, 0.339], [8.212, 0.399, 1.478], [7.056, 11.843, 9.647]], "Te": [[13.732, 4.078, 1.949], [10.597, 2.314, 3.192], [6.285, 12.868, 6.051], [4.123, 10.91, 11.761], [0.242, 13.664, 10.439], [8.884, 14.048, 5.884], [2.857, 7.56, 13.845], [1.943, 9.452, 3.041], [10.937, 3.254, 7.142], [3.449, 0.712, 4.987], [2.215, 8.841, 9.938], [1.634, 4.056, 13.984], [8.254, 6.172, 12.172], [7.799, 1.92, 5.191], [13.561, 3.417, 8.196], [6.267, 3.472, 2.608], [2.421, 3.125, 8.534], [3.83, 8.46, 6.514], [3.891, 11.372, 4.186], [6.735, 9.716, 3.67], [6.647, 7.907, 13.686], [5.566, 7.308, 2.913], [14.199, 0.229, 3.307], [6.496, 8.262, 6.953], [14.577, 7.249, 2.399], [8.404, 0.834, 9.503], [14.288, 6.055, 11.1], [10.079, 3.147, 14.287], [9.27, 9.286, 2.502], [2.298, 13.11, 1.411], [3.419, 4.832, 10.494]]}}, "structure_relaxed_by_dft": {"cubic_cell_side_angstrom": 14.545, "positions_angstrom": {"As": [[3.782, 4.12, 2.801], [5.194, 3.327, 13.534], [3.284, 3.059, 12.026], [14.527, 1.347, 11.519], [14.392, 1.081, 7.38], [2.896, 10.175, 14.058], [4.366, 1.365, 0.275], [4.825, 12.455, 2.005], [9.5, 5.519, 14.536], [10.121, 11.306, 9.013], [8.527, 12.137, 3.26], [0.701, 10.153, 6.393], [2.55, 3.213, 4.763], [12.054, 3.403, 12.364], [13.773, 9.391, 0.001], [10.283, 7.854, 6.13], [14.207, 7.958, 9.346], [2.489, 2.497, 1.367], [11.101, 6.251, 3.142], [3.042, 7.455, 4.244], [0.606, 11.945, 12.547], [11.471, 0.953, 5.818], [12.737, 10.015, 6.747], [5.103, 10.366, 0.68], [6.291, 6.212, 8.138], [10.819, 13.049, 2.601], [11.673, 6.69, 11.554], [3.389, 4.782, 6.494], [8.146, 12.555, 0.81], [3.348, 14.264, 8.573], [11.822, 6.26, 14.046], [13.708, 1.824, 5.053], [6.438, 0.717, 3.064], [7.351, 9.504, 10.593], [0.289, 7.115, 14.393], [1.319, 11.104, 8.632], [5.155, 0.588, 7.051], [0.424, 0.793, 13.921], [7.991, 10.028, 12.965], [2.766, 14.36, 13.603], [6.122, 11.654, 13.345], [12.265, 4.199, 3.999], [12.445, 1.571, 1.444], [13.255, 6.077, 6.179], [12.299, 7.886, 4.629], [6.102, 1.908, 10.074], [8.094, 13.352, 11.204], [12.554, 12.136, 5.408]], "Se": [[0.648, 7.066, 7.314], [11.537, 6.542, 7.799], [8.301, 5.517, 8.767], [4.723, 14.5, 10.592], [13.796, 13.254, 14.036], [5.747, 4.412, 6.635], [10.698, 4.627, 10.78], [12.117, 11.076, 3.186], [12.45, 14.324, 7.783], [6.935, 2.175, 12.303], [10.317, 12.418, 11.156], [13.501, 10.193, 12.258], [12.121, 1.158, 11.598], [3.527, 11.894, 8.024], [9.545, 9.063, 9.66], [11.491, 8.567, 0.114], [0.404, 12.383, 5.374], [9.231, 6.196, 4.689], [12.523, 11.012, 8.948], [10.492, 12.461, 0.261], [8.062, 0.425, 1.25], [6.946, 11.724, 9.755]], "Te": [[13.729, 3.865, 1.784], [10.557, 2.349, 3.16], [6.26, 12.888, 6.326], [4.068, 10.886, 11.803], [0.407, 13.582, 10.409], [8.948, 13.873, 6.045], [2.826, 7.562, 13.869], [1.956, 9.528, 3.036], [10.852, 3.182, 7.021], [3.428, 0.738, 5.036], [2.045, 8.945, 9.974], [1.688, 4.053, 13.908], [8.161, 6.116, 12.331], [7.792, 1.68, 5.154], [13.421, 3.418, 8.187], [6.305, 3.362, 2.8], [2.497, 3.324, 8.527], [3.907, 8.564, 6.539], [3.787, 11.487, 4.201], [6.56, 9.348, 3.604], [6.774, 7.916, 13.966], [5.268, 6.866, 2.968], [13.912, 0.043, 3.124], [6.664, 8.74, 6.379], [0.238, 6.975, 2.489], [8.443, 0.811, 9.519], [14.223, 6.029, 11.122], [10.158, 3.0, 14.115], [9.429, 9.676, 3.289], [2.448, 13.292, 1.473], [3.382, 5.174, 10.411]]}}, "run_times": ["melt and quench on a learned NEP in LAMMPS, and an anneal on PET-MAD-S 1.6, 6 runs (99 to 101 atoms): 1,019 to 1,136 s each on 4 vCPUs (AMD EPYC).", "r²SCAN+rVV10 relaxation in VASP, 6 runs (99 to 101 atoms): 619 to 2,811 s each on 16 vCPUs (AMD EPYC, Intel Xeon).", "r²SCAN response to a field in VASP, 2 runs (99 to 101 atoms): 2,340 to 8,914 s each on 16 vCPUs (AMD EPYC).", "r²SCAN+rVV10 force constants in VASP, 2 runs (99 to 101 atoms): 684 to 787 s each on 16 vCPUs (AMD EPYC).", "r²SCAN+rVV10 elastic constants in VASP, 6 runs (99 to 101 atoms): 851 to 1,628 s each on 16 vCPUs (AMD EPYC).", "HSE06 levels in VASP, 4 runs (99 to 101 atoms): 153 to 280 s each on 16 vCPUs (AMD EPYC, Intel Xeon).", "r²SCAN optical spectrum in VASP, 4 runs (99 to 101 atoms): 415 to 1,018 s each on 16 vCPUs (AMD EPYC).", "r²SCAN response to a field in VASP, with no result, 2 runs: 186 to 7,729 s each on 16 vCPUs (AMD EPYC)."]}